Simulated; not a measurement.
{"fragment": "CH3CH2CH3", "formula": "C3H8", "face": "Co(0001)", "about": "Part of a network of reactions for the thermal atomic layer deposition of Co on itself. The slab was cut from the crystal at rev-vdW-DF2's lattice (a = 2.478, c = 4.003 Å), and is 6.0 Å thick, with its lowest 50% of atoms held. It's a magnet in rev-vdW-DF2, with up to 1.7 μB on an atom, and the learned potentials that proposed its structures take no spin. In rev-vdW-DF2's tests of this slab with Cl, CO and an adatom, a finer k-mesh than the energies' moved an energy of adsorption by up to 0.02 eV (1.2%), a wider cell (where the site was the same) by 0.01 eV (0.7%), and more held layers by 0.02 eV (0.9%), where the percentages are of those energies' mean size. r²SCAN+rVV10 makes the clean slab a stronger magnet than rev-vdW-DF2 does (1.80 μB an atom against 1.67), and can stand apart on it: counted from CH₄ and H₂, it puts a C atom 0.67 eV higher, against at most 0.13 on the pure metals without spin.", "method": "Plane-wave PAW DFT. rev-vdW-DF2 made the structures and vibrations, from starts that learned potentials proposed, and r²SCAN+rVV10, optB88-vdW and RPBE are single points on those structures. optB88-vdW is close kin to rev-vdW-DF2, so their agreement shows little, and RPBE has no dispersion, so it binds large fragments too weakly. A star marks what is adsorbed. Each fragment is alone in its cell on a clean face, where a film that grows is crowded and rough. Energies are electronic, with no zero-point energy unless they say so. The slab is Co64, with its lowest 32 atoms held, in a cell of 0.85 nm² by 25 Å, with a dipole correction. Its k-mesh is 2×2 shifted for structures and 3×3 shifted for energies, which are extrapolated from a Gaussian smearing of 0.2 eV. Each energy had a search for lower electronic states. rev-vdW-DF2's also tested for a magnet, and the other methods have spin only where it found one. Free molecules and solids were relaxed in rev-vdW-DF2 too, in cells and meshes of their own, and each method has one cutoff for them and the slab. Atoms count as bonded within 1.22 times the sum of their covalent radii plus 0.1 Å, and hollows of different stacking aren't told apart. Wavenumbers are with the slab held still, so by the reduced mass the stretch of a bond to one of its atoms is too low, by up to about half where that atom is much the lighter.", "search": "The learned potential PET-MAD relaxed 112 starts, which were made by docking it at random sites. It then tried 64 changes to the lowest. Another learned potential relaxed 144 more starts. DFT relaxed 5 of the proposed structures.", "known_errors": ["Against 9 binding energies of H, O and small molecules on Ru, Rh and Ir, derived from measurements, the mean absolute error was 0.33 eV (29% of the mean size) in rev-vdW-DF2, 0.49 (43%) in r²SCAN+rVV10, 0.33 (29%) in optB88-vdW and 0.29 (25%) in RPBE. In rev-vdW-DF2, all of them were too strong. RPBE's error is mostly that of NH₃ and two alkanes, which it binds too weakly or not at all. In rev-vdW-DF2, 7 differences between them of over 0.2 eV (0.61 on average) were 25% off, and 100% had the right sign. So rev-vdW-DF2 missed our pass mark (0.2 eV and 25%, with differences under 50% off and 85% right in sign). Trends between faces are barely tested. No measured case had a halogen, a precursor or a large ligand, or was on Mo or a compound.", "A random 75 early fragments were searched again, about three times as hard and from another seed. In rev-vdW-DF2 that found a state over 0.1 eV lower (3% of a mean formation energy) in 6 of them, by at most 0.8 eV. The larger ones among them had had about 50 to 65 starts on PET-MAD, where later ones have 112."], "adsorption_energy_eV": {"reaction": "CH3CH2CH3(g) → CH3CH2CH3*", "rev-vdW-DF2": -0.34, "r²SCAN+rVV10": -0.42, "optB88-vdW": -0.42, "RPBE": 0.23, "range": "0.65 eV, 184% of their mean size (0.08 eV without RPBE)", "signs": "differ, but only by RPBE's"}, "formation_energy_eV": {"reaction": "3 CH4(g) → CH3CH2CH3* + 2 H2(g)", "rev-vdW-DF2": 0.99, "r²SCAN+rVV10": 1.09, "optB88-vdW": 0.91, "RPBE": 1.83, "range": "0.92 eV, 76% of their mean size (0.18 eV without RPBE)", "signs": "agree"}, "desorption": {"about": "Whole, by detailed balance with an ideal gas, assuming that every collision sticks with no barrier, on 15 sites a nm². It may react sooner. The adsorbate's atoms vibrate harmonically on a rigid slab, with imaginary modes and those under 50 cm⁻¹ raised to that, which understates the entropy of what is loosely bound.", "°C": [200, 300, 400], "rev-vdW-DF2_zero_point_change_on_adsorbing_eV": -0.01, "free_energy_of_adsorption_at_10_Pa_eV": {"rev-vdW-DF2": [0.72, 0.94, 1.15], "r²SCAN+rVV10": [0.64, 0.86, 1.07], "optB88-vdW": [0.64, 0.85, 1.07]}, "log10_rate_constant_per_s": {"rev-vdW-DF2": [11.8, 12.3, 12.6], "r²SCAN+rVV10": [10.9, 11.6, 12.0], "optB88-vdW": [10.9, 11.6, 12.0], "range": [0.9, 0.7, 0.6]}, "unbound_at_this_structure_or_too_weakly_bound_for_a_rate_in": ["RPBE"]}, "in_rev-vdW-DF2": {"bonded": "no bond to the slab", "bonds_to_the_slab_Å": "none, and the nearest contact is 2.22 Å", "own_bonds_Å": {"C1–C5": 1.52, "C5–C8": 1.52}, "bader_charge_e": -0.03, "bader_charges_e": {"C1": 0.02, "C5": 0.06, "C8": 0.02}, "work_function_eV": {"clean": 5.21, "with_it": 4.81}, "moment_of_the_cell_μB": {"clean": 106.89, "with_it": 106.85}, "largest_move_of_a_slab_atom_Å": 0.02, "wavenumbers_cm-1": "36 49 52 81 82 110 229 280 364 700 863 867 899 1043 1137 1151 1231 1306 1348 1366 1391 1419 1433 1439 1446 2697 2899 2901 2941 2965 2973 2994 2996", "structure_Å": "C1 0.00 0.00 3.49; H2 0.31 0.23 4.52; H3 0.75 0.45 2.82; H4 -0.96 0.50 3.30; C5 -0.08 -1.51 3.28; H6 -0.44 -1.70 2.23; H7 -0.86 -1.94 3.92; C8 1.24 -2.22 3.49; H9 2.02 -1.81 2.81; H10 1.17 -3.30 3.29; H11 1.61 -2.08 4.52"}, "run_times": ["a search for a fragment's poses with the learned potential PET-MAD (75 atoms): 1,114 s on 16 vCPUs (Intel Xeon).", "relaxations with a learned potential, and not DFT (75 atoms): 25 s on one shared H100.", "rev-vdW-DF2 relaxation of a slab, 6 runs (64 to 75 atoms): 82 to 516 s each on 16 vCPUs (AMD EPYC, Intel Xeon).", "rev-vdW-DF2 single point on a slab, with a search for lower electronic states, 3 runs (64 to 75 atoms): 125 to 431 s each on 16 vCPUs (AMD EPYC, Intel Xeon).", "r²SCAN+rVV10 single point on a slab, with a search for lower electronic states, 2 runs (64 to 75 atoms): 301 to 779 s each on 16 vCPUs (AMD EPYC, Intel Xeon).", "optB88-vdW single point on a slab, with a search for lower electronic states, 2 runs (64 to 75 atoms): 136 to 165 s each on 16 vCPUs (AMD EPYC).", "RPBE single point on a slab, with a search for lower electronic states, 2 runs (64 to 75 atoms): 103 to 136 s each on 16 vCPUs (AMD EPYC).", "rev-vdW-DF2 force constants of an adsorbate by finite differences in the DFT code, 2 runs (75 atoms): 776 to 944 s each on 16 vCPUs (AMD EPYC)."]}